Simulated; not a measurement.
{"formula": "MnB2", "space_group": "P6/mmm", "property": "a structure, formation energy and energy above competing phases from up to four learned potentials", "method": {"name": "a look by learned potentials, starting from the crystal as relaxed in r²SCAN", "program": "UPET 0.3.1; MACE 0.3.16; ASE 3.30", "run_in": "the learned potential PET-OMATPES", "as_run": ["Learned potentials relaxed the crystal again, with its symmetry kept, so the structure and all values here come from their relaxations and not from DFT's. They give no moments and no gap. This is PET-OMATPES's structure."], "in_general": "Up to four learned potentials, and not DFT, relax the crystal, its elements and its likeliest competing phases: PET-MAD 1.6 and PET-OMATPES, which learned r²SCAN, and PET-OMat and MACE-MPA-0, which learned PBE. The first that suits it gives the values. None has dispersion or tells magnetic orders apart. For nine in ten dense, nonmagnetic crystals, volume was within 1% of r²SCAN's, and energy above competing phases within 25 meV per atom. ASE relaxes each structure, and our own scripts compare their energies. A gas is taken as a solid, with a fixed correction to r²SCAN's gas in the potentials that learned that functional.", "caveats": ["In our tests against r²SCAN, PET-OMATPES's formation energies were typically 0.05 eV too low for each Mn (with a scatter of 0.07)."]}, "notes": ["potential | learned from | space group | volume (Å³ per atom) | formation energy (eV per atom) | height above the lowest mixture (meV per atom)", "In our tests against r²SCAN, PET-OMATPES's formation energies were typically 0.05 eV too low for each Mn (with a scatter of 0.07).", "Fixed settings of the potentials' relaxations of a crystal and its competing phases, unless a run says otherwise: BFGS moves the atoms and the cell together, in steps of up to 0.15 Å, until the forces are under 0.003 eV/Å or ten energies in a row lie within 0.04 meV per atom. It stops after 300 steps, or fewer in a cell of over 20 atoms, and has then settled only if its energy moved by under 2 meV per atom in the last fifth of those steps."], "caution": "Some of these results are doubtful; see the notes after them.", "values": {"volume_in_a_learned_potential_at_its_own_relaxed_structure_in_Å³_per_atom": 8.05, "formation_energy_in_a_learned_potential_at_its_own_relaxed_structures_in_eV_per_atom": -0.322, "energy_above_competing_phases_in_a_learned_potential_at_its_own_relaxed_structures_in_meV_per_atom": 57}, "structure": {"cell": {"a": 3.005, "c": 3.021}, "sites": [["Mn", "1a", 0, 0, 0], ["B", "2d", "1/3", "2/3", 0.5]], "relaxed_in": "r²SCAN", "starting_structure": "a measured one from the Crystallography Open Database"}, "notes_on_the_results": {"notes": ["Learned potentials relaxed the crystal again, with its symmetry kept, so the structure and all values here come from their relaxations and not from DFT's. They give no moments and no gap. This is PET-OMATPES's structure.", "Relaxed MnB₂: space group P6/mmm, 3 atoms in the primitive cell, 8.05 Å³ per atom, 5.26 g/cm³", "{\"group\": \"P6/mmm\", \"cell\": {\"a\": 2.991, \"c\": 3.118}, \"sites\": [[\"Mn\", \"1a\", 0, 0, 0], [\"B\", \"2d\", \"1/3\", \"2/3\", 0.5]]}", "Neighbours: Mn has 12 B at 2.33 Å and 6 Mn at 2.99 Å. B has 3 B at 1.73 Å and 6 Mn at 2.33 Å.", "PET-OMATPES | r²SCAN | P6/mmm | 8.05 | −0.322 | 57", "PET-OMat | PBE | P6/mmm | 7.54 | −0.259 | 103", "MACE-MPA-0 | PBE | P6/mmm | 7.14 | −0.306 | 102", "Each potential's energies are on its own scale. It relaxed the elements too, and the listed phases that were likeliest to compete: 9 compounds of other formulas. In PET-OMATPES the energy above these competing phases is 57 meV per atom, which is the height above the mixture.", "PET-MAD is left out, since it learned from calculations without spin. Given the above, the following numbers count as no result, and can be far off. PET-MAD gave a volume of 7.02 Å³ per atom, a formation energy of −0.179 eV per atom and a height of 209 meV per atom above the lowest mixture.", "In PET-OMATPES and MACE-MPA-0, the lowest mixture is 56% MnB₄ (from the Materials Project, space group Pnnm) and 44% MnB (structure by analogy, space group Cmcm), by atoms. In PET-OMat, it is 56% MnB₄ (from the Materials Project, space group Pnnm) and 44% MnB (from the Materials Project, space group Pnma), by atoms. In PET-MAD, it is 56% MnB₄ (from the Materials Project, space group P2_1/c) and 44% MnB (structure by analogy, space group Cmcm), by atoms.", "Relaxing the crystal took 7 steps in PET-OMATPES (from PET-OMat's result), 8 steps in PET-OMat and 8 steps in MACE-MPA-0."]}, "run_times": {"this_calculation": ["The learned potentials MACE-MPA-0, PET-MAD, PET-OMat and PET-OMATPES, relaxation in each, 14 runs: from 16 s (3 atoms) to 47 s (20 atoms) on 4 vCPUs, summing to 6.7 min."]}}